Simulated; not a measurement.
{"formula": "Ca2Mg2GeSi", "space_group": "P4mm", "property": "lattice thermal conductivity", "of": {"temperature_K": 300}, "method": {"name": "the phonons' Boltzmann equation with three-phonon, four-phonon and isotope scattering, and wave-like tunnelling between branches, on forces from r²SCAN", "program": "The DFT code, phono3py 4.13 and FourPhonon 1.3, with our own scripts for the force constants", "known_error": "In our test of r²SCAN near 300 K on 44 crystals that are bonded in three dimensions, it lay typically 13% above single crystals' measured values and 50% above polycrystals', and one in ten was off by a factor of 2."}, "notes": ["Ca and Mg are ordered here on sites with like surroundings, over which a real sample may mix them at random. The conductivity is the ordered model's. Scattering by disorder is left out, so the disordered alloy's may be several times lower, above all where it mixes unlike masses.", "The conductivity is a mean over directions, for the perfect lattice as it is at 0 K, whether or not that survives to this temperature.", "The force constants were fitted to the forces in 156 randomly displaced supercells, without the long-range forces of Born charges, for which the crystal's gap in r²SCAN is too narrow.", "The strongest bonds set the cubic forces' share, which says little of a loosely held atom.", "The carriers' medians are weighted by the heat that each mode carries, and that of the free path needn't be the product of the other two. These medians follow whichever modes still carry the heat, so more scattering can raise them.", "Branches are counted from the lowest at each wavevector.", "The phonons' mesh has 2,025 wavevectors, and a listed mode's share of the heat is that of all its equivalent wavevectors together. The modes nearest Γ also stand for the longer waves that the mesh misses, so their shares, and those of the lowest frequencies, depend on the mesh.", "Tunnelling between branches is in the conductivity, and is left out of the shares of the heat and of the medians.", "An element's sites are numbered in the order in which the structure lists them.", "Wavevectors q are in the reciprocal axes of the conventional cell."], "caution": "The crystal's structure or ground state is in some doubt; see the notes after the results.", "structure": {"cell": {"a": 4.391, "c": 7.295}, "sites": [["Ca", "1a", 0, 0, 0], ["Ca", "1b", 0.5, 0.5, 0.3086], ["Mg", "2c", 0.5, 0, 0.6554], ["Ge", "1a", 0, 0, 0.4214], ["Si", "1b", 0.5, 0.5, 0.8853]], "relaxed_in": "r²SCAN", "starting_structure": "a calculated one from the Open Quantum Materials Database"}, "values": {"conductivity_W_per_m_K": 4.6, "conductivity_by_axis_W_per_m_K": {"a": 5.0, "b": 5.0, "c": 3.7}, "isotopically_pure_conductivity_W_per_m_K": 4.8, "conductivity_in_100_nm_grains_W_per_m_K": 3.4, "conductivity_by_axis_within_one_100_nm_grain_W_per_m_K": {"a": 3.7, "b": 3.7, "c": 2.6}, "frequency_below_which_heat_is_carried_in_100_nm_grains_cm-1": {"50%": 87, "90%": 197}, "percent_of_heat_by_the_lowest_three_branches_in_100_nm_grains": 74, "lattice_thermal_diffusivity_mm2_per_s": 2.8, "isochoric_heat_capacity_MJ_per_m3_K": 1.64, "heat_carriers": {"median_free_path_nm": 26, "median_speed_km_per_s": 3.2, "median_lifetime_ps": 7.6, "percent_of_heat_capacity_that_carries_half_the_heat": 1.7}, "frequency_below_which_heat_is_carried_cm-1": {"50%": 75, "90%": 175}, "percent_of_heat_by_frequency_cm-1": {"0 to 25": 6, "25 to 50": 22, "50 to 75": 22, "75 to 100": 21, "100 to 125": 12, "125 to 150": 5, "150 to 175": 2, "175 to 200": 3, "200 to 225": 3, "over 225": 4}, "percent_of_heat_by_branch": {"1": 23, "2": 27, "3": 30, "4": 2, "5": 2, "6": 2, "7 to 18": 14}, "modes_that_carry_the_most_heat": [{"branch": 3, "at": "q = (1/15, 0, 0)", "equivalent_wavevectors": 4, "frequency_cm-1": 32, "speed_km_per_s": 6.2, "lifetime_ps": 38, "percent_of_heat": 3.5}, {"branch": 3, "at": "q = (1/15, 0, 1/9)", "equivalent_wavevectors": 8, "frequency_cm-1": 44, "speed_km_per_s": 6.0, "lifetime_ps": 19, "percent_of_heat": 2.8}, {"branch": 3, "at": "q = (0, 0, 1/9)", "equivalent_wavevectors": 2, "frequency_cm-1": 28, "speed_km_per_s": 5.5, "lifetime_ps": 55, "percent_of_heat": 2.0}, {"branch": 2, "at": "q = (1/15, 0, 0)", "equivalent_wavevectors": 4, "frequency_cm-1": 20, "speed_km_per_s": 4.0, "lifetime_ps": 48, "percent_of_heat": 1.8}, {"branch": 1, "at": "q = (1/15, 0, 1/9)", "equivalent_wavevectors": 8, "frequency_cm-1": 24, "speed_km_per_s": 3.3, "lifetime_ps": 35, "percent_of_heat": 1.6}, {"branch": 3, "at": "q = (1/15, 1/15, 1/9)", "equivalent_wavevectors": 8, "frequency_cm-1": 53, "speed_km_per_s": 5.7, "lifetime_ps": 14, "percent_of_heat": 1.6}, {"branch": 3, "at": "q = (2/15, 1/15, 1/9)", "equivalent_wavevectors": 16, "frequency_cm-1": 74, "speed_km_per_s": 5.3, "lifetime_ps": 8.9, "percent_of_heat": 1.5}, {"branch": 2, "at": "q = (1/15, 1/15, 0)", "equivalent_wavevectors": 4, "frequency_cm-1": 30, "speed_km_per_s": 4.0, "lifetime_ps": 43, "percent_of_heat": 1.4}], "heat_capacity_weighted_anharmonic_linewidth_percent_of_frequency": 1.2, "cubic_forces_at_classical_thermal_displacements_percent_of_harmonic": 17, "four_phonon_percent_of_heat_carrying_phonons_scattering": 7, "tunnelling_percent_of_conductivity": 2}, "ground_state": {"method": "r²SCAN", "program": "dft", "energy_above_hull_meV_per_atom": 24, "magnetic_order": "none"}, "notes_on_the_results": {"notes": ["The conductivity would be 8% higher without four-phonon scattering, and 1% lower in the relaxation-time approximation.", "Our own correction for the longest sound waves, which phono3py's mesh samples poorly, gives 8% of the conductivity.", "The grains' walls are taken to scatter every phonon. The conductivity in grains includes 0.12 W/(m K) of tunnelling, which was calculated again with the walls' scattering added to the modes' widths. The values by axis within one grain include tunnelling.", "By the fitted force constants, the lowest optical mode at Γ is 125 cm⁻¹, moving the atoms mostly perpendicular to c, with 49% of its kinetic energy on Ca (49% on Ca1) and 47% on Ge; and the lowest mode of the waves that double the cell, at Z, is 65 cm⁻¹, moving the atoms mostly perpendicular to c, with 49% of its kinetic energy on Ge, 25% on Mg, 15% on Ca and 11% on Si. A mode can be low because its atoms are heavy, so these shares needn't show which atom is held most loosely.", "A separate calculation of its harmonic spectrum, by frozen waves, found no imaginary mode at its own wavevectors.", "The remaining notes are on the crystal's structure and ground state.", "In r²SCAN, a gap as narrow as this crystal's is often half the real one, or less."]}, "run_times": {"this_property": ["Drawing of randomly displaced supercells: 1 s on 4 vCPUs (AMD EPYC).", "r²SCAN single point, 140 runs: from 7 s (18 atoms, 54 k-points) to 31 s (30 atoms, 4×4×4 k-mesh) on 16 vCPUs, summing to 33 min.", "r²SCAN single point, 20 runs (18 atoms, 36 k-points): 21 to 29 s each on 4 vCPUs, summing to 8.2 min.", "phono3py and FourPhonon, phonon Boltzmann transport with three-phonon scattering and randomly sampled four-phonon processes, after a fit of force constants to given forces (6 atoms, 2,025 three-phonon q-points): 4.1 min on 16 vCPUs (AMD EPYC).", "Together these used 11 vCPU-hours."]}}